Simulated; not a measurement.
{"material": "amorphous SiO₂/largely crystalline HfO₂ with an oxide layer of 75% Zr and 25% Sr", "family": "dipole layers between amorphous silica and largely crystalline hafnia", "design": {"dopant": "Sr", "codopant": "Zr", "share": 75}, "added_cations_1e14_per_cm2": {"Sr": 1.81, "Zr": 5.44}, "method": "Learned potentials made this structure. NEP89 quenched the two films, and PET-MAD relaxed them, and then, with every mass set to 25 u, melted the middle of the stack at 5000 K, held it at 3200 K for 4.5 ps, cooled it to 1400 K in 9 ps and then to 100 K, and relaxed it. r²SCAN at 500 eV (PAW, Γ point, dipole correction) then relaxed it for up to 12 steps, towards 0.12 eV/Å. Atoms tagged 0 stayed where the potentials put them, and those tagged 2 moved as one body. The undoped stacks' and crystalline oxides' values were calculated beforehand in the DFT code, with the same PAW files. A threshold shift is the vacuum step of a blank, which is the same stack with a layer of HfO₂, less this stack's.", "check_against_measurements": "This method missed its check: for six elements, differences between mean shifts were 0.32 V off, where 0.25 was allowed and predicting no change gives 0.44. That supports a large change's direction, and not its size. The other quantities are unchecked. Measured with Sr alone, in other stacks: the most negative of five caps of unknown dose (Kirsch et al., Applied Physics Letters, 2008), whose shifts were 0.25 to 0.6 V in size (Sivasubramani et al., VLSI Symposium 2007). No measured shift was compared for Zr.", "limits": "There is no silicon channel, gate metal or fixed charge, and the layer was put at the interface by hand. The potentials have no explicit long-range electrostatics. PET-MAD's energies favour large dipoles more than r²SCAN's do, so it probably exaggerates differences between layers. The slab's free faces can set its gap. The melt's height is fixed by an assumed volume for each oxide, which the added thickness mostly repeats.", "note": "This is one small glass. Its step scatters from glass to glass by 0.6 to 1.2 V, depending on the layer, so only the mean of many is a prediction. A state's shares are as the DFT code divides it among the atoms, and another division would give other shares.", "zero_of_the_shifts": "The blank only adds HfO₂ to HfO₂, which should shift nothing, yet its vacuum step lies 0.26 ± 0.05 V from that of the stack with no layer, for an unknown cause. So the zero of these shifts is unsure by about that much, and those from the blank were mostly more negative than the measured ones.", "threshold_shift_of_all_cells_V": {"mean": -0.429, "standard_error": 0.064, "cells": 127, "mean_from_the_stack_with_no_layer": -0.161}, "r2SCAN": {"vacuum_step_hafnia_less_silica_eV": -0.805, "slab_gap_eV": 4.08, "highest_filled_state_shares": {"O": 0.95, "Si": 0.0, "Hf": 0.05, "Sr": 0.0, "Zr": 0.0}, "lowest_empty_state_shares": {"O": 0.37, "Si": 0.02, "Hf": 0.11, "Sr": 0.03, "Zr": 0.46}, "threshold_shift_V": -0.146, "largest_force_left_eV_per_angstrom": 0.111, "dopants": {"Sr": {"effective_coordination_number": 5.11, "oxygen_bond_angstrom": 2.533, "share_of_its_oxygens_on_Si": 0.4, "share_of_its_oxygens_on_Hf": 0.7}, "Zr": {"effective_coordination_number": 4.81, "oxygen_bond_angstrom": 2.051, "share_of_its_oxygens_on_Si": 0.27, "share_of_its_oxygens_on_Hf": 0.77}}, "Si_O_Si_bridges": 43, "oxygens_on_one_Si": 10, "O_O_bonds": 0}, "structure_from_the_learned_potentials": {"cell_angstrom": [10.5, 10.5, 29.0], "elements": "O O O O Si O O Si O O O Si O O Si O O Si O O O O O O O O O O Si O Si O Si O O Si O Si O O O O Si O Si O O Si O O Si Si Si O O Si O O O O O Si Si O Si Si O Si Si Si O O O O O O O O O O Hf Hf Hf Hf Hf O Hf O O Hf Hf O O O O O O O O Hf O O O Hf Hf O Hf O O Hf Hf O Hf O O Hf O O O O O O Hf O O Hf Hf Hf O O Hf Hf Hf O Hf O O O O O O O O O O O Sr O O O Zr O Zr O O O O O Zr O Zr O O Zr Zr Sr", "tags": "0100001010110000100011001011011001110111011010101010100011111110001101102121212122212111221212222211221212211112222121111221121121112222111112211111111111111111111111", "positions_angstrom": [[1.927, 1.31, 7.605], [8.158, 3.276, 19.065], [3.949, 4.829, 5.833], [0.362, 1.265, 5.484], [1.901, 1.433, 5.972], [4.692, 8.739, 5.349], [5.764, 5.362, 14.339], [2.369, 4.428, 5.963], [9.388, 3.882, 13.973], [0.579, 6.617, 7.407], [0.332, 6.344, 11.847], [6.446, 6.749, 13.805], [9.398, 4.539, 7.184], [5.057, 4.369, 8.034], [8.849, 8.543, 6.029], [2.846, 0.21, 5.457], [0.93, 8.948, 11.83], [0.757, 1.27, 8.721], [10.086, 7.746, 5.308], [2.122, 8.178, 5.828], [8.798, 9.225, 12.52], [6.556, 6.769, 12.163], [7.41, 8.107, 5.396], [7.438, 3.297, 8.41], [7.027, 0.525, 11.398], [5.612, 6.641, 6.643], [4.746, 8.068, 9.695], [2.341, 7.298, 10.354], [5.364, 5.053, 6.603], [0.231, 3.666, 11.835], [5.634, 1.03, 10.707], [6.166, 9.104, 7.467], [8.04, 3.655, 6.932], [5.598, 2.524, 10.051], [0.055, 5.063, 9.534], [8.842, 8.235, 9.218], [9.86, 1.13, 7.916], [1.65, 10.264, 11.111], [9.469, 1.186, 11.468], [0.655, 2.464, 9.765], [2.357, 2.89, 5.41], [8.589, 9.687, 9.874], [7.271, 6.074, 10.882], [6.804, 4.389, 6.122], [0.272, 2.125, 11.318], [1.598, 4.3, 7.419], [3.158, 9.78, 10.881], [5.981, 8.136, 6.16], [8.169, 2.331, 16.039], [1.528, 5.65, 5.209], [8.495, 10.344, 11.375], [9.491, 1.085, 6.329], [6.078, 3.781, 9.179], [8.904, 10.156, 5.877], [3.611, 9.394, 7.655], [0.962, 7.053, 5.89], [4.724, 1.122, 12.055], [10.304, 7.771, 9.726], [7.745, 7.182, 9.796], [0.993, 10.446, 9.642], [6.276, 5.028, 10.19], [7.056, 1.409, 16.732], [3.61, 8.204, 10.852], [8.875, 8.168, 7.603], [4.966, 9.235, 8.546], [0.256, 5.11, 7.922], [3.862, 7.891, 12.413], [10.157, 5.012, 11.11], [3.306, 9.262, 6.056], [0.852, 7.58, 10.901], [5.289, 0.063, 9.44], [8.444, 2.309, 6.109], [2.524, 6.688, 23.729], [1.179, 2.246, 15.561], [2.519, 1.439, 23.732], [1.445, 0.648, 17.801], [6.021, 9.128, 23.788], [6.035, 8.032, 19.278], [4.268, 1.479, 21.778], [5.957, 0.314, 20.115], [9.522, 5.317, 22.258], [4.272, 2.732, 23.362], [0.773, 7.981, 23.36], [1.724, 6.972, 16.304], [7.77, 7.981, 23.36], [0.524, 3.215, 18.564], [0.644, 7.196, 19.675], [5.987, 5.631, 20.157], [7.771, 1.481, 21.777], [0.772, 2.731, 23.361], [2.585, 9.436, 18.474], [2.522, 9.129, 23.791], [3.603, 2.854, 17.584], [0.773, 4.202, 21.972], [0.768, 1.48, 21.776], [2.522, 3.88, 23.79], [9.52, 6.685, 23.73], [7.769, 6.731, 21.775], [2.6, 5.546, 20.082], [2.924, 1.483, 16.273], [6.02, 6.688, 23.73], [9.522, 3.877, 23.783], [2.517, 8.096, 20.007], [2.524, 0.067, 22.263], [7.656, 4.083, 14.954], [6.021, 1.439, 23.732], [6.021, 5.318, 22.259], [9.618, 5.64, 20.168], [3.774, 7.94, 17.772], [7.72, 7.107, 19.761], [4.37, 1.612, 19.5], [7.771, 9.454, 21.972], [6.022, 0.068, 22.262], [9.522, 9.125, 23.783], [6.022, 3.879, 23.787], [0.955, 1.548, 19.65], [4.269, 6.729, 21.773], [9.369, 4.572, 16.408], [5.715, 2.969, 20.07], [3.581, 6.687, 15.348], [4.35, 5.286, 18.102], [4.271, 4.202, 21.972], [4.271, 7.98, 23.36], [6.186, 0.647, 15.607], [2.562, 0.252, 20.115], [7.772, 2.732, 23.36], [7.597, 1.392, 19.605], [6.276, 4.238, 18.617], [4.272, 9.452, 21.973], [2.64, 2.772, 19.896], [2.384, 4.283, 18.52], [4.275, 6.89, 19.55], [9.523, 0.067, 22.26], [0.775, 9.454, 21.973], [2.522, 5.317, 22.26], [7.771, 4.204, 21.971], [1.039, 8.325, 17.797], [1.856, 8.582, 15.078], [7.744, 5.783, 18.261], [9.552, 0.769, 19.988], [5.763, 8.06, 14.499], [9.522, 1.435, 23.733], [0.77, 6.728, 21.775], [0.819, 5.836, 18.135], [3.981, 2.853, 14.962], [8.576, 5.196, 11.339], [5.906, 9.077, 17.063], [6.638, 2.832, 13.826], [7.85, 0.328, 17.717], [6.163, 2.068, 17.938], [9.51, 4.613, 18.409], [4.025, 0.255, 17.784], [3.687, 8.515, 14.297], [1.476, 1.169, 11.923], [6.224, 4.285, 16.547], [9.401, 8.158, 19.617], [3.74, 0.079, 14.842], [9.287, 8.888, 15.394], [9.564, 7.829, 13.963], [0.41, 6.308, 14.916], [4.355, 4.771, 15.868], [2.234, 4.81, 16.358], [8.009, 6.513, 14.293], [0.347, 4.141, 15.188], [5.201, 1.545, 13.952], [10.001, 0.38, 16.374]]}, "structure_after_r2SCAN": {"cell_angstrom": [10.5, 10.5, 29.0], "elements": "O O O O Si O O Si O O O Si O O Si O O Si O O O O O O O O O O Si O Si O Si O O Si O Si O O O O Si O Si O O Si O O Si Si Si O O Si O O O O O Si Si O Si Si O Si Si Si O O O O O O O O O O Hf Hf Hf Hf Hf O Hf O O Hf Hf O O O O O O O O Hf O O O Hf Hf O Hf O O Hf Hf O Hf O O Hf O O O O O O Hf O O Hf Hf Hf O O Hf Hf Hf O Hf O O O O O O O O O O O Sr O O O Zr O Zr O O O O O Zr O Zr O O Zr Zr Sr", "tags": "0100001010110000100011001011011001110111011010101010100011111110001101102121212122212111221212222211221212211112222121111221121121112222111112211111111111111111111111", "positions_angstrom": [[1.927, 1.31, 7.605], [8.241, 3.832, 18.776], [3.949, 4.829, 5.833], [0.362, 1.265, 5.484], [1.901, 1.433, 5.972], [4.692, 8.739, 5.349], [5.732, 5.744, 14.081], [2.369, 4.428, 5.963], [9.465, 4.388, 13.739], [0.579, 6.617, 7.407], [0.378, 6.325, 11.817], [6.467, 7.112, 13.594], [9.398, 4.539, 7.184], [5.057, 4.369, 8.034], [8.849, 8.543, 6.029], [2.846, 0.21, 5.457], [0.902, 8.926, 11.834], [0.757, 1.27, 8.721], [10.086, 7.746, 5.308], [2.122, 8.178, 5.828], [8.797, 9.4, 12.41], [6.604, 7.016, 11.965], [7.41, 8.107, 5.396], [7.438, 3.297, 8.41], [6.959, 0.599, 11.349], [5.612, 6.641, 6.643], [4.735, 8.072, 9.666], [2.305, 7.344, 10.271], [5.364, 5.053, 6.603], [0.21, 3.674, 11.778], [5.566, 1.073, 10.655], [6.166, 9.104, 7.467], [8.04, 3.655, 6.932], [5.551, 2.552, 9.997], [0.057, 5.073, 9.522], [8.798, 8.272, 9.194], [9.86, 1.13, 7.916], [1.595, 10.255, 11.111], [9.385, 1.312, 11.298], [0.746, 2.481, 9.738], [2.357, 2.89, 5.41], [8.495, 9.741, 9.784], [7.257, 6.147, 10.778], [6.804, 4.389, 6.122], [0.256, 2.154, 11.26], [1.598, 4.3, 7.419], [3.113, 9.797, 10.883], [5.981, 8.136, 6.16], [8.259, 2.781, 15.745], [1.528, 5.65, 5.209], [8.435, 10.46, 11.255], [9.491, 1.085, 6.329], [6.08, 3.804, 9.171], [8.904, 10.156, 5.877], [3.611, 9.394, 7.655], [0.962, 7.053, 5.89], [4.654, 1.203, 11.985], [10.228, 7.805, 9.77], [7.686, 7.188, 9.626], [0.943, 10.438, 9.642], [6.254, 5.051, 10.182], [7.158, 1.886, 16.486], [3.583, 8.216, 10.801], [8.875, 8.168, 7.603], [4.966, 9.235, 8.546], [0.256, 5.11, 7.922], [3.892, 7.89, 12.331], [10.136, 5.037, 11.097], [3.306, 9.262, 6.056], [0.834, 7.572, 10.877], [5.25, 0.083, 9.41], [8.444, 2.309, 6.109], [2.592, 7.302, 23.442], [1.251, 2.704, 15.299], [2.588, 2.052, 23.445], [1.521, 1.178, 17.53], [6.09, 9.742, 23.501], [6.095, 8.588, 18.979], [4.337, 2.092, 21.491], [6.028, 0.889, 19.844], [9.591, 5.931, 21.971], [4.34, 3.345, 23.075], [0.841, 8.594, 23.073], [1.834, 7.459, 16.105], [7.839, 8.595, 23.073], [0.591, 3.768, 18.308], [0.701, 7.774, 19.395], [6.067, 6.207, 19.87], [7.839, 2.095, 21.49], [0.84, 3.344, 23.074], [2.662, 9.978, 18.226], [2.591, 9.742, 23.505], [3.692, 3.382, 17.317], [0.842, 4.816, 21.685], [0.836, 2.093, 21.489], [2.591, 4.493, 23.503], [9.589, 7.299, 23.443], [7.837, 7.344, 21.488], [2.668, 6.118, 19.796], [2.997, 1.96, 16.037], [6.088, 7.301, 23.443], [9.59, 4.49, 23.496], [2.592, 8.663, 19.751], [2.593, 0.681, 21.976], [7.713, 4.511, 14.671], [6.09, 2.052, 23.445], [6.09, 5.931, 21.972], [9.678, 6.241, 19.886], [3.802, 8.45, 17.494], [7.792, 7.681, 19.465], [4.449, 2.165, 19.229], [7.84, 10.067, 21.685], [6.09, 0.681, 21.975], [9.591, 9.739, 23.496], [6.091, 4.493, 23.5], [1.019, 2.1, 19.368], [4.338, 7.342, 21.486], [9.433, 5.009, 16.168], [5.804, 3.526, 19.778], [3.685, 7.165, 15.183], [4.43, 5.806, 17.833], [4.34, 4.815, 21.686], [4.34, 8.593, 23.073], [6.312, 1.084, 15.366], [2.626, 0.82, 19.841], [7.841, 3.345, 23.074], [7.67, 1.957, 19.335], [6.366, 4.8, 18.34], [4.34, 10.065, 21.686], [2.708, 3.326, 19.626], [2.456, 4.812, 18.273], [4.343, 7.436, 19.273], [9.592, 0.68, 21.973], [0.844, 10.067, 21.686], [2.591, 5.93, 21.973], [7.84, 4.817, 21.684], [1.116, 8.88, 17.528], [1.908, 8.996, 14.794], [7.826, 6.349, 17.967], [9.628, 1.339, 19.726], [5.847, 8.476, 14.225], [9.59, 2.048, 23.446], [0.839, 7.342, 21.488], [0.896, 6.386, 17.864], [4.076, 3.262, 14.73], [8.56, 5.288, 11.249], [5.963, 9.552, 16.749], [6.692, 3.238, 13.533], [7.945, 0.828, 17.479], [6.257, 2.589, 17.65], [9.579, 5.177, 18.139], [4.118, 0.779, 17.552], [3.748, 8.913, 14.063], [1.368, 1.139, 11.94], [6.317, 4.779, 16.284], [9.466, 8.741, 19.318], [3.821, 0.476, 14.722], [9.318, 9.22, 15.283], [9.616, 8.13, 13.873], [0.501, 6.738, 14.739], [4.418, 5.196, 15.637], [2.297, 5.275, 16.114], [8.009, 6.824, 14.131], [0.429, 4.586, 14.97], [5.287, 1.924, 13.763], [10.075, 0.78, 16.125]]}, "run_times": ["melt and quench of 2 cells with the learned potential PET-MAD, 64 runs (166 atoms): 2,000 to 5,212 s each on 4 vCPUs (AMD EPYC, Intel Xeon).", "r²SCAN relaxation, 128 runs (166 atoms): 101 to 847 s each on 16 vCPUs (AMD EPYC, Intel Xeon).", "HSE06 single point, 4 runs (166 atoms): 490 to 643 s each on 16 vCPUs (AMD EPYC)."]}